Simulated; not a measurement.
{"formula": "Mn3Ga2Al", "space_group": "Cmmm", "property": "altermagnetism and spin splitting", "method": {"name": "r²SCAN", "program": "dft", "known_error": "Its classing of a given order agreed with a second analysis for all 137 antiferromagnets in our tests, so it is as sure as the calculated order and structure."}, "notes": ["The remaining notes are on the crystal's structure and ground state.", "r²SCAN can give a metal moments that are too large, or that the real one lacks, and can choose the wrong order.", "r²SCAN's large moments on Mn made several metals' volumes over 5% too large in our tests."], "caution": "The crystal's structure or ground state is in some doubt; see the notes after the results.", "values": {"is_altermagnet": false, "largest_spin_moment_within_a_sphere_μB": 3.37}, "structure": {"cell": {"a": 3.924, "b": 11.778, "c": 3.641}, "sites": [["Mn", "2a", 0, 0, 0], ["Mn", "4i", 0, 0.3328, 0], ["Ga", "4j", 0, 0.1646, 0.5], ["Al", "2c", 0.5, 0, 0.5]], "relaxed_in": "r²SCAN", "starting_structure": "a calculated one from the Alexandria database"}, "ground_state": {"method": "r²SCAN", "program": "dft", "energy_above_hull_meV_per_atom": 0, "magnetic_order": "antiferromagnetic"}, "notes_on_the_results": {"notes": ["In the calculated order, spins are parallel out to 2.78 Å, and opposed in all of the Mn1–Mn1 pairs at 3.64 Å and in all of the Mn2–Mn2 pairs at 3.64 Å. An element's sites are numbered as they come in the structure. The real crystal's pattern can be another.", "It isn't an altermagnet, since a translation takes one spin's atoms to the other's, which makes the two spins' bands the same at every k-point. None of the orders that were searched is one.", "The remaining notes are on the crystal's structure and ground state.", "Against the structure on which the magnetic orders were first compared, the lowest one's relaxation strains the crystal by up to 3.3%."]}}